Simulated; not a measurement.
{"formula": "SmPdSb", "space_group": "P6_3/mmc", "property": "surface energy and work function", "of": {"face": "(0 0 0 1)", "termination": "half a plane of Sm, with PdSb at 1.97 Å beneath it as cut"}, "method": {"name": "r²SCAN on a slab", "program": "our DFT code", "known_error": "In our r²SCAN tests, work functions were 0.2 eV too low on average and up to 0.7 (37 faces of 16 crystals), and five elements' mean surface energies within 21% of measurement; compounds' are untested."}, "notes": ["The surface stress is rough: in our test on one face of a metal, it went from 0.8 to 1.9 N/m with the mesh and the thickness.", "The cut leaves half of one plane on each side, and a face that ends in a whole plane can have very different values.", "The cut breaks 16.6 Sm–Pd (3.29 Å) and 16.6 Sm–Sb (3.29 Å) bonds per nm², for the two new faces together.", "The slab is bare and stoichiometric. A learned potential (PET-OMat) chose its cut and starting positions, from which r²SCAN relaxed it, with its middle held. A reconstruction may have been missed, and no other thickness was tried.", "The values leave out spin–orbit coupling.", "The remaining notes are on the crystal's structure and ground state.", "A real form can lie above another if it is made at high pressure or temperature. DFT can also misrank two forms, as r²SCAN puts rutile above anatase, and hcp Co above bcc.", "Sm is calculated as trivalent, with its 4f electrons held in the core, so their moment and levels are left out. Its PAW file is pslibrary's, regenerated with an added f projector that was set by agreement with VASP.", "The ground state's values with spin–orbit coupling are our DFT code's without it, plus the changes that VASP finds in r²SCAN, since our DFT code can't add it with our PAW files that hold 4f electrons in the core."], "caution": "Some of these results are doubtful; see the notes after them.", "structure": {"cell": {"a": 4.563, "c": 7.886}, "sites": [["Sm", "2a", 0, 0, 0], ["Pd", "2c", "1/3", "2/3", 0.25], ["Sb", "2d", "1/3", "2/3", 0.75]], "relaxed_in": "r²SCAN", "starting_structure": "a calculated one from the Materials Project", "slab": {"atoms": 24, "thickness_A": 15.8, "surface_cell": {"a": 4.56, "b": 7.9, "gamma": 90.0}}}, "values": {"surface_energy_J_per_m2": 1.18, "work_function_eV": 2.09, "tensile_surface_stress_averaged_over_directions_N_per_m": -0.4, "outer_atoms_move_out_from_slab_middle_A": {"Sm": -0.45}}, "ground_state": {"method": "r²SCAN", "program": "our DFT code", "energy_above_hull_meV_per_atom": 73, "magnetic_order_without_4f_moments": "none"}, "notes_on_the_results": {"notes": ["Relaxed in a learned potential, the crystal itself gains a little by distorting, which may have lowered this surface energy by up to 0.10 J/m².", "The remaining notes are on the crystal's structure and ground state.", "The crystal lies 73 meV per atom above another structure of this formula, one built by analogy with a form of YPdSb, in space group F-43m."]}, "run_times": {"this_property": ["The learned potential PET-OMat, first guess at the structure, which DFT may not use (6 atoms): 8 s on 4 vCPUs (AMD EPYC).", "The learned potential PET-OMat, screening and relaxations of candidate slabs, 4 runs (at most 112 atoms): from 40 s (1 face) to 6.1 min (13 faces) on 16 vCPUs, summing to 8.9 min.", "Our DFT code, r²SCAN relaxation in a fixed cell, 3 runs (cell with vacuum): from 36 s (24 atoms, 40 k-points, 6 steps) to 67 s (42 atoms, 15 k-points, 5 steps) on 16 vCPUs (AMD EPYC), summing to 2.5 min.", "Our DFT code, r²SCAN single point, 5 runs: from 17 s (12 atoms, 756 k-points) to 65 s (42 atoms, 35 k-points, cell with vacuum) on 16 vCPUs (AMD EPYC), summing to 3.2 min.", "Our DFT code, r²SCAN single point (6 atoms, 1,428 k-points): 31 s on 4 vCPUs (AMD EPYC).", "Our DFT code, r²SCAN single point with band energies (42 atoms, 35 k-points, bands at 14 k-points, cell with vacuum): 61 s on 16 vCPUs (AMD EPYC).", "Together these used 4.2 vCPU-hours.", "These runs were for 3 cuts of its faces together."]}}